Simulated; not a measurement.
{"formula": "Zr3Fe2Cu2P4", "space_group": "P-3m1", "property": "Bader charges", "method": {"name": "r²SCAN, with Bader's analysis of the density", "program": "our DFT code", "known_error": "In our tests on over 100 crystals, our DFT code's and VASP's mean charges of an element differed by 0.01 e in the median, and by about 0.3 e at most, in perchlorates, where our DFT code's match a calculation with all the electrons."}, "notes": ["Sites are numbered by element in the order of the structure's list, and are given only where an element's atoms differ by 0.05 e or more.", "A Bader charge is not an oxidation state: in a salt it's usually smaller, and in an alloy it also counts how the atoms share the space.", "Our own script averages the atoms' charges, and gives any maximum of the density on a bond between two like atoms of a non-metal or metalloid to those atoms.", "Electrons between the atoms, as in an electride, count as an atom's unless the density has a maximum there.", "The remaining notes are on the crystal's structure and ground state.", "r²SCAN puts the magnetic metals Cr, Fe and Co too low in energy beside many of their compounds, so one that has been made can seem unstable, most of all where that element is among its competing phases.", "r²SCAN can give a metal moments that are too large, or that the real one lacks, and can choose the wrong order."], "caution": "The crystal's structure or ground state is in some doubt; see the notes after the results.", "values": {"mean_charges_e": {"Zr": 1.67, "Fe": 0.37, "Cu": -0.34, "P": -1.26}, "charges_of_unlike_sites_e": {"Zr1": 1.63, "Zr2": 1.68}, "mean_basin_volumes_Å3": {"Zr": 13.7, "Fe": 11.8, "Cu": 12.8, "P": 18.6}}, "structure": {"cell": {"a": 3.779, "c": 13.325}, "sites": [["Zr", "1a", 0, 0, 0], ["Zr", "2c", 0, 0, 0.2778], ["Fe", "2d", "1/3", "2/3", 0.4349], ["Cu", "2d", "1/3", "2/3", 0.8627], ["P", "2d", "1/3", "2/3", 0.1368], ["P", "2d", "1/3", "2/3", 0.6057]], "relaxed_in": "r²SCAN", "starting_structure": "a calculated one from the Alexandria database"}, "ground_state": {"method": "r²SCAN", "program": "our DFT code", "energy_above_hull_meV_per_atom": 71, "magnetic_order": "antiferromagnetic"}, "notes_on_the_results": {"notes": ["The remaining notes are on the crystal's structure and ground state.", "In its magnetic order, a distortion shifts atoms by up to 0.01 Å, which is averaged out in the structure that is given."]}, "run_times": {"this_property": ["Our DFT code, r²SCAN single point with Bader charges (22 atoms, 320 k-points, spin-polarised): 96 s on 16 vCPUs (AMD EPYC)."]}}